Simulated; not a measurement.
{"formula": "Cs8O3Br2", "space_group": "C2/m", "property": "spin–orbit splittings at the band edges", "method": {"name": "r²SCAN with spin–orbit coupling", "program": "dft", "known_error": "In our tests on 11 semiconductors with no atom heavier than tellurium, r²SCAN's split-off energies were typically 5% under the measured ones (in Carrier and Wei, arXiv:cond-mat/0403409), while its gaps are usually too narrow, and its spin splittings have had only one test against measurement (Sakano et al., arXiv:1205.3005)."}, "notes": ["The bands, and so the gap, were made self-consistent with spin–orbit coupling, with no atom moved.", "The crystal has an inversion, which with time reversal keeps every level twofold, so no band's spins are split.", "Coordinates of k are in the reciprocal axes of the conventional cell.", "The remaining notes are on the crystal's structure and ground state.", "The gap in r²SCAN+rVV10 is typically 20 to 30% too narrow, by our tests."], "values": {"r²SCAN_gap_without_the_coupling_eV": 1.44, "r²SCAN_gap_with_the_coupling_eV": 1.43, "valence_top_at": "near k = (0.14, 0.53, 0)", "conduction_bottom_at": "Γ", "valence_spin_splitting_meV": 0, "valence_spin_splitting_coefficient_α_eV_Å": 0, "conduction_spin_splitting_meV": 0, "conduction_spin_splitting_coefficient_α_eV_Å": 0}, "structure": {"cell": {"a": 16.802, "b": 8.494, "c": 7.585, "beta": 106.71}, "sites": [["Cs", "4i", 0.0965, 0, 0.3973], ["Cs", "4i", 0.3854, 0, 0.5006], ["Cs", "8j", 0.0923, 0.2255, 0.8804], ["O", "2a", 0, 0, 0], ["O", "4h", 0, 0.26, 0.5], ["Br", "4i", 0.268, 0, 0.8285]], "relaxed_in": "r²SCAN+rVV10", "starting_structure": "a calculated one from the Alexandria database"}, "ground_state": {"method": "r²SCAN+rVV10", "program": "dft", "energy_above_hull_meV_per_atom": 59, "magnetic_order": "none"}, "notes_on_the_results": {"notes": ["Without the coupling, neither edge is a threefold level that lies clear of the other bands, so no split-off energy is given."]}, "run_times": {"this_property": ["r²SCAN single point, 2 runs (13 atoms): 19 s (24 k-points) and 58 s (80 k-points) on 4 vCPUs (Intel Xeon).", "r²SCAN single point with band energies, 2 runs (13 atoms, 24 k-points): 16 s (bands at 64 k-points) and 48 s (bands at 27 k-points) on 16 vCPUs (Intel Xeon).", "r²SCAN single point with band energies (13 atoms, 24 k-points, bands at 15 k-points): 53 s on 4 vCPUs (Intel Xeon).", "r²SCAN+SOC single point with band energies (13 atoms, 24 k-points, with a search for the band edges over many further k-points): 33 s on 16 vCPUs (Intel Xeon).", "Together these used 35 vCPU-minutes."]}}